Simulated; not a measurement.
{"formula": "Ba3Mn2WO9", "space_group": "P-3m1", "property": "surface energy and work function", "of": {"face": "(1 0 -1 1)", "terminations": ["MnO2, with BaO at 0.64 Å beneath it as cut", "BaO, with MnO2 at 0.73 Å beneath it as cut"]}, "method": {"name": "r²SCAN on a slab", "program": "dft", "known_error": "In our r²SCAN tests on four faces of Fe and Ni, work functions were 0.25 to 1.0 eV too low, and Fe's mean surface energy matched measurement; other magnets' are untested."}, "notes": ["The slab was started in the crystal's magnetic order, and no other was tried at the face.", "The surface stress is rough: in our test on one face of a metal, it went from 0.8 to 1.9 N/m with the mesh and the thickness.", "The moments are sizes, for each element's outermost atoms, however deep those lie. Each is within a sphere whose radius is about 0.4 of its atom's shortest bond, so a change in that bond at the face changes the value by that alone.", "The cut breaks 24.6 Ba–O (2.81 to 2.89 Å) and 10.3 Mn–O (1.96 to 2.15 Å) bonds per nm², for the two new faces together.", "The slab's two sides differ, so its energy and stress are their means, and any pair of numbers is in the order of the terminations.", "In r²SCAN+U (U = 1.7 eV on Mn and 3 eV on W) the crystal is a metal. Here it's relaxed and cut without the U, which our slabs keep only for closed shells, or for magnets with a clear gap. The slab's d or f electrons may still have settled in other orbitals than the crystal's, which isn't checked directly.", "The slab's atoms weren't shaken in DFT, so any distortion that orders the orbitals at the face may have been missed. In our tests with a U on six faces whose ions have a choice of orbitals, shaking lowered two surface energies, by 12 and 23%.", "The slab is bare and stoichiometric. A learned potential (PET-OMat) chose its cut and starting positions, from which r²SCAN relaxed it, with its middle held. A reconstruction may have been missed, and no other thickness was tried.", "The values leave out spin–orbit coupling.", "The remaining notes are on the crystal's structure and ground state.", "Without a U, r²SCAN can turn an insulating oxide or halide with moments into a metal.", "r²SCAN can give a metal moments that are too large, or that the real one lacks, and can choose the wrong order."], "caution": "The crystal's structure or ground state is in some doubt; see the notes after the results.", "structure": {"cell": {"a": 5.689, "c": 7}, "sites": [["Ba", "1a", 0, 0, 0], ["Ba", "2d", "1/3", "2/3", 0.325], ["Mn", "2d", "1/3", "2/3", 0.8467], ["W", "1b", 0, 0, 0.5], ["O", "3e", 0.5, 0, 0], ["O", "6i", 0.1602, 0.8398, 0.6587]], "relaxed_in": "r²SCAN", "starting_structure": "a calculated one from the Alexandria database", "slab": {"atoms": 45, "thickness_A": 12.1, "surface_cell": {"a": 5.69, "b": 9.02, "gamma": 71.6}}}, "values": {"mean_surface_energy_J_per_m2": 1.07, "work_function_eV": [4.19, 3.0], "mean_tensile_surface_stress_averaged_over_directions_N_per_m": -0.2, "outer_atoms_move_out_from_slab_middle_A": [{"Mn": -0.41, "O": -0.15}, {"Ba": -0.06, "O": 0.28}], "moment_within_spheres_of_topmost_atoms_μB": [{"Mn": 3.41}, {"Mn": 2.82}], "their_moment_within_spheres_in_the_crystal_μB": [{"Mn": 3.41}, {"Mn": 3.41}]}, "ground_state": {"method": "r²SCAN", "program": "dft", "energy_above_hull_meV_per_atom": 7, "magnetic_order": "ferromagnetic"}, "notes_on_the_results": {"notes": ["The slab has a gap of 0.12 eV, at whose middle the Fermi level is taken.", "Another cut of this face gives 1.04 J/m².", "The remaining notes are on the crystal's structure and ground state.", "The Mn ions lie on a symmetry axis and, by a rough count from the net moment, may have their d level partly filled, and no run started from a Jahn–Teller distortion that alternates from ion to ion. So r²SCAN could have missed a gap that needs such a distortion, or an order of the orbitals or charges."]}, "run_times": {"this_property": ["The learned potential PET-OMat, first guess at the structure, which DFT may not use (15 atoms): 9 s on 4 vCPUs (Intel Xeon).", "The learned potential PET-OMat, screening and relaxations of candidate slabs, 3 runs (at most 96 atoms): from 1.9 min (1 face) to 4.8 min (12 faces) on 16 vCPUs (AMD EPYC), summing to 10 min.", "r²SCAN relaxation in a fixed cell, 5 runs (spin-polarised, cell with vacuum): from 45 s (30 atoms, 49 k-points, 6 steps) to 4.8 min (90 atoms, 21 k-points, 9 steps) on 16 vCPUs (AMD EPYC), summing to 13 min.", "r²SCAN single point, 10 runs (spin-polarised): from 23 s (15 atoms, 10×10×10 k-mesh) to 5.2 min (30 atoms, 680 k-points) on 16 vCPUs (AMD EPYC), summing to 27 min.", "r²SCAN single point with band energies, 3 runs (bands at 18 k-points, spin-polarised, cell with vacuum): from 3.5 min (45 atoms, 60 k-points) to 6.2 min (90 atoms, 40 k-points) on 16 vCPUs (AMD EPYC), summing to 15 min.", "Together these used 17 vCPU-hours.", "These runs were for 5 cuts of its faces together."]}}